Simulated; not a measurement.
{"formula": "Sr2CoUO6", "space_group": "P2_1/c", "property": "Bader charges", "method": {"name": "r²SCAN+U (U = 2.3 eV on Co and 1 eV on uranium), with Bader's analysis of the density", "program": "our DFT code", "known_error": "In our tests on over 100 crystals, our DFT code's and VASP's mean charges of an element differed by 0.01 e in the median, and by about 0.3 e at most, in perchlorates, where our DFT code's match a calculation with all the electrons."}, "notes": ["A Bader charge is not an oxidation state: in a salt it's usually smaller, and in an alloy it also counts how the atoms share the space.", "Our own script averages the atoms' charges, and gives any maximum of the density on a bond between two like atoms of a non-metal or metalloid to those atoms.", "The values leave out spin–orbit coupling.", "The remaining notes are on the crystal's structure and ground state.", "In our tests on oxides, the gap in r²SCAN with a U missed measured ones by 0.5 eV on average, and was about as often too wide as too narrow.", "With spin–orbit coupling a gap in r²SCAN+U is usually too narrow, so it needn't be nearer the real one than the gap without.", "r²SCAN+U can choose the wrong magnetic order, or give one to a crystal that really has none."], "values": {"mean_charges_e": {"Sr": 1.63, "Co": 1.43, "U": 2.9, "O": -1.27}, "mean_basin_volumes_Å3": {"Sr": 16.4, "Co": 9.3, "U": 13.8, "O": 13.8}}, "structure": {"cell": {"a": 5.793, "b": 5.839, "c": 10.008, "beta": 125.15}, "sites": [["Sr", "4e", 0.2402, 0.0365, 0.7486], ["Co", "2a", 0, 0, 0], ["U", "2d", 0.5, 0, 0.5], ["O", "4e", 0.1773, 0.2111, 0.4618], ["O", "4e", 0.2476, 0.7164, 0.4578], ["O", "4e", 0.3285, 0.0203, 0.252]], "relaxed_in": "r²SCAN+U (U = 2.3 eV on Co and 1 eV on uranium)", "starting_structure": "a calculated one from the Materials Project"}, "ground_state": {"method": "r²SCAN+U", "program": "our DFT code", "energy_above_hull_meV_per_atom": 12, "magnetic_order": "antiferromagnetic"}, "run_times": {"this_property": ["Our DFT code, r²SCAN+U single point with Bader charges (20 atoms, 150 k-points, spin-polarised): 2.1 min on 16 vCPUs (Intel Xeon)."]}}